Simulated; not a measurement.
{"formula": "Rb2UF6", "space_group": "Immm", "property": "band gap", "method": {"name": "HSE06, without phonons or spin–orbit coupling", "program": "dft", "known_error": "We have no test on such magnets, and in our tests on four magnetic dioxides of actinides HSE06 missed the measured gap by 0.3 eV on average."}, "notes": ["The least direct gap is taken within one spin.", "Spin–orbit coupling, which is left out, splits a partly filled f shell, and may change this gap markedly.", "Coordinates of k are in the reciprocal axes of the conventional cell.", "The remaining notes are on the crystal's structure and ground state.", "The ground state's moments on uranium are the spins alone, without the orbital moments that spin–orbit coupling brings. The real moments on uranium, and their order, may be quite different, or they may vanish.", "r²SCAN+U can choose the wrong magnetic order, or give one to a crystal that really has none."], "caution": "The crystal's structure or ground state is in some doubt; see the notes after the results.", "structure": {"cell": {"a": 4.162, "b": 6.451, "c": 12.702}, "sites": [["Rb", "4i", 0, 0, 0.3342], ["U", "2a", 0, 0, 0], ["F", "4h", 0, 0.3092, 0.5], ["F", "8l", 0, 0.2152, 0.1355]], "relaxed_in": "r²SCAN+U (U = 1 eV on uranium)", "starting_structure": "a guess, made by putting other elements into another crystal's structure, and relaxing or resizing it with learned potentials"}, "values": {"band_gap_eV": 3.52, "gap_type": "indirect, but nearly direct", "valence_top_at": "zone-boundary point k = (0, 0.5, 0.5)", "conduction_bottom_at": "zone-boundary point k = (0, 0, 1)", "least_direct_gap_eV": 3.53, "least_direct_gap_at": "zone-boundary point k = (0, 0, 1)", "band_gap_with_spin_orbit_eV": null, "sizes_of_the_largest_moments_within_atomic_spheres_μB": {"U": 1.68}}, "ground_state": {"method": "r²SCAN+U", "program": "dft", "energy_above_hull_meV_per_atom": 0, "band_gap_eV": 1.98, "band_gap_with_spin_orbit_eV": 1.75, "magnetic_order": "ferromagnetic", "kind_of_order_is_decided_in_this_method": false}, "notes_on_the_results": {"notes": ["Both edges belong to the majority spin.", "HSE06 with spin–orbit coupling isn't set up here for magnets. The change that the coupling makes in r²SCAN+U would leave a gap of 3.30 eV, but what it does to this partly filled shell there needn't hold in HSE06.", "The remaining notes are on the crystal's structure and ground state.", "The magnetic order is undecided, since the lowest states are too close to rank with confidence."]}, "run_times": {"this_property": ["HSE06 single point with band energies, 2 runs (9 atoms, 48 k-points, bands at 4 k-points, spin-polarised): 2.2 min each on 16 vCPUs (Intel Xeon).", "PBEsol+U single point, 2 runs (9 atoms, 16 k-points, spin-polarised): 6 to 8 s each on 4 vCPUs (Intel Xeon).", "PBEsol+U search for the lowest filling of the orbitals (9 atoms, 16 k-points, spin-polarised, light settings): 23 s on 4 vCPUs (Intel Xeon).", "Together these used 72 vCPU-minutes."]}}